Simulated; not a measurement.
{"step": "Ti(CH3NCH2)(N(CH3)2)Cl2* → Ti(N(CH3)2)Cl2* + CH3NCH2*", "face": "γ-TiAl(110)", "about": "Part of a network of reactions for the thermal atomic layer deposition of TiAl on itself. The slab was cut from the crystal at rev-vdW-DF2's lattice (a = 2.808, c = 4.064 Å), and is 8.4 Å thick, with its lowest 57% of atoms held and Al outermost. Its indices are those of the usual four-atom cell, whose a is √2 times that one. In rev-vdW-DF2 it had the lowest surface energy, by only 1 to 3%, of 8 endings of 5 low-index faces that aren't polar, each in its smallest cell, at chemical potentials midway between those of the film's equilibria with its two neighbouring solids. In rev-vdW-DF2's tests of this slab with Cl, CO and an adatom, a finer k-mesh than the energies' moved an energy of adsorption by up to 0.02 eV (1.3%), a wider cell (where the site was the same) by 0.02 eV (1.4%), and more held layers by 0.09 eV (6.0%), where the percentages are of those energies' mean size. The film is taken to be this form of the crystal, though it may grow in another, or be amorphous. The clean slab has no moment in rev-vdW-DF2, but r²SCAN+rVV10 has a magnetic state that is 5 meV an atom lower, which isn't used.", "method": "Plane-wave PAW DFT in our DFT code. rev-vdW-DF2 made the structures and vibrations, from starts that learned potentials proposed, and r²SCAN+rVV10, optB88-vdW and RPBE are single points on those structures. optB88-vdW is close kin to rev-vdW-DF2, so their agreement shows little, and RPBE has no dispersion, so it binds large fragments too weakly. A star marks what is adsorbed. Each fragment is alone in its cell on a clean face, where a film that grows is crowded and rough. Energies are electronic, with no zero-point energy unless they say so. The slab is Al48Ti36, with its lowest 48 atoms held, in a cell of 1.37 nm² by 25 Å, with a dipole correction. Its k-mesh is 2×2 shifted for structures and 3×3 for energies, which are extrapolated from a Gaussian smearing of 0.2 eV. Each energy had a search for lower electronic states. rev-vdW-DF2's also tested for a magnet, and the other methods have spin only where it found one. Wavenumbers are with the slab held still, so by the reduced mass the stretch of a bond to one of its atoms is too low, by up to about half where that atom is much the lighter. Reactants and products are each at their lowest found, and apart, from runs that aren't among those timed here. Atoms count as bonded within 1.22 times the sum of their covalent radii plus 0.1 Å, and hollows of different stacking aren't told apart.", "search": "The learned potential PET-MAD began 18 scans and 40 guesses with the bonds half made, and refined the lowest, which it also tried at 24 other places. Another learned potential climbed from 32 copies of the lowest tops. DFT tried 3 of the lowest paths, and a lower one may exist. Moves between sites and conformers are taken to be faster than the step. One calculator jumped between all these structures, which is the likely cause of any warning on its trajectory's energy.", "known_errors": ["Against 15 barriers of small molecules on Ru, Rh, Ir and NiAl, derived from measurements (three are those of functionals that match molecular beams, one of them RPBE), the mean absolute error was 0.41 eV (46% of the mean size) in rev-vdW-DF2, 0.50 (55%) in r²SCAN+rVV10, 0.35 (39%) in optB88-vdW and 0.16 (18%) in RPBE. On average rev-vdW-DF2 put the 7 from the gas 0.56 eV (77%) too low, the 5 splittings on the surface 0.29 eV (31%) too low and the 3 recombinations 0.28 eV (22%) too high. In rev-vdW-DF2, 29 differences between them of over 0.2 eV (0.87 on average) were 58% off, and 86% had the right sign. So rev-vdW-DF2 missed our pass mark (0.2 eV and 25%, with differences under 50% off and 85% right in sign). RPBE met it. Trends between faces are barely tested. No measured case had a halogen, a precursor or a large ligand, or was on Mo or a silicide.", "In all 26 whole reactions that were checked against tabulated enthalpies (of metal halides, carbonyls and RuO₄), all four methods put the way from the gaseous precursor to the film too far uphill, by a mean 1.6 to 1.9 eV a molecule (47% to 57% of the mean size). Their spread doesn't show this error, and how it's shared among the steps is unknown.", "A random 162 steps were searched again on PET-MAD alone, about three times as hard and from another seed. In rev-vdW-DF2 its top was over 0.1 eV lower (about 14% of a typical barrier) in 24, and that much higher in 11. Only 10 of the lower ones were converged saddles that lead to the products, and those were at most 0.5 eV lower.", "As a test of the program alone, VASP made r²SCAN+rVV10 single points on the same structures for 1099 steps of smaller fragments without spin. Its barriers differed from our DFT code's by a mean 0.004 eV (0.6% of their mean size), and by at most 0.03."], "outcome": "The top is a saddle that was converged on DFT's forces, with a negative curvature along its mode. DFT relaxations from its two sides gave the structures before and after it. Those could stop at 0.05 eV/Å, so either may be a shelf and no true minimum.", "top_above_the_reactants_eV": {"rev-vdW-DF2": 0.63, "r²SCAN+rVV10": 0.68, "optB88-vdW": 0.63, "RPBE": 0.53, "range": "0.15 eV, 24% of their mean size (0.05 eV without RPBE)"}, "reaction_energy_eV": {"rev-vdW-DF2": 0.11, "r²SCAN+rVV10": 0.15, "optB88-vdW": 0.15, "RPBE": 0.01, "range": "0.14 eV, 133% of their mean size (0.04 eV without RPBE)", "signs": "too near zero to tell"}, "rates": {"about": "By transition-state theory, at kT/h over the highest in free energy of the top and the two sides, with no tunnelling, diffusion or count of equivalent paths. Where two fragments meet, a constant is per site, and is to be multiplied by both coverages. The adsorbate's atoms vibrate harmonically on a rigid slab, with imaginary modes and those under 50 cm⁻¹ raised to that, which understates the entropy of what is loosely bound.", "°C": [200, 300, 400], "forward": {"rev-vdW-DF2_zero_point_change_to_the_top_eV": -0.04, "rev-vdW-DF2_prefactor_over_the_top_at_300_°C_per_s": "4.9e+13", "log10_rate_constant_per_s": {"rev-vdW-DF2": [7.4, 8.5, 9.3], "r²SCAN+rVV10": [6.8, 8.0, 8.9], "optB88-vdW": [7.4, 8.5, 9.3], "RPBE": [8.4, 9.4, 10.1], "range": [1.6, 1.4, 1.2], "range_without_RPBE": [0.6, 0.5, 0.4]}}, "backward": {"rev-vdW-DF2_zero_point_change_to_the_top_eV": -0.01, "rev-vdW-DF2_prefactor_over_the_top_at_300_°C_per_s": "5.2e+12", "log10_rate_constant_per_s": {"rev-vdW-DF2": [7.3, 8.3, 9.0], "r²SCAN+rVV10": [7.1, 8.1, 8.8], "optB88-vdW": [7.7, 8.6, 9.3], "RPBE": [7.2, 8.2, 8.9], "range": [0.6, 0.5, 0.5], "range_without_RPBE": [0.6, 0.5, 0.5]}}}, "in_rev-vdW-DF2": {"apart": {"Ti(CH3NCH2)(N(CH3)2)Cl2*": "Ti to 4 Al and 1 Ti; C to 2 Al and 1 Ti; H to 1 Ti; N to 1 Al (×2); Cl to 1 Al (×2)", "Ti(N(CH3)2)Cl2*": "Ti to 4 Al and 1 Ti; N to 1 Al; Cl to 1 Al", "CH3NCH2*": "C to 1 Al and 2 Ti; H to 1 Ti; N to 1 Al and 1 Ti"}, "along_the_path": {"before": {"eV_against_the_top_on_the_structures_mesh": -0.64, "parting_Ti1–N5_Å": 2.19, "bonded": "Ti to 4 Al and 1 Ti; C to 2 Al and 1 Ti; H to 1 Ti; N to 1 Al (×2); Cl to 1 Al (×2)"}, "top": {"eV_against_the_top_on_the_structures_mesh": 0.0, "parting_Ti1–N5_Å": 3.36, "bonded": "Ti to 4 Al and 1 Ti; C to 1 Al and 1 Ti; H to 1 Ti; N to 2 Al; N to 1 Al; Cl to 1 Al (×2)"}, "after": {"eV_against_the_top_on_the_structures_mesh": -0.15, "parting_Ti1–N5_Å": 3.83, "bonded": "Ti to 4 Al and 1 Ti; C to 1 Al and 1 Ti; H to 1 Ti; N to 2 Al; N to 1 Al; Cl to 1 Al"}}, "at_the_top": {"bonds_to_the_slab_Å": {"Ti1–Ti(s)": [2.74], "Ti1–Al(s)": [2.74, 2.93, 2.99, 3.18], "C2–Al(s)": [2.03], "C2–Ti(s)": [2.47], "H3–Ti(s)": [2.01], "N5–Al(s)": [1.9, 2.39], "N14–Al(s)": [1.99], "Cl19–Al(s)": [2.56], "Cl20–Al(s)": [2.74]}, "own_bonds_Å": {"C2–H3": 1.14, "C2–N5": 1.44, "N5–C6": 1.46, "Ti1–N14": 2.11, "C10–N14": 1.48, "N14–C15": 1.48, "Ti1–Cl19": 2.37, "Ti1–Cl20": 2.32}, "bader_charge_e": -2.34, "bader_charges_e": {"Ti1": 1.23, "C2": -0.38, "N5": -1.39, "C6": 0.33, "C10": 0.28, "N14": -1.35, "C15": 0.31, "Cl19": -0.74, "Cl20": -0.68}, "work_function_eV": {"clean": 4.29, "with_it": 3.93}, "d_band_centre_of_the_bonded_atoms_when_clean_eV": 1.13, "largest_move_of_a_slab_atom_Å": 0.23, "wavenumbers_cm-1": "125i 51 72 80 98 105 108 125 141 161 171 184 195 202 236 248 271 279 301 302 315 357 393 437 489 531 646 889 892 984 1019 1066 1076 1090 1102 1116 1135 1201 1204 1383 1385 1398 1410 1415 1425 1431 1434 1440 1447 2435 2850 2891 2895 2929 2942 2952 2952 3001 3011 3017", "structure_Å": "Ti1 0.00 0.00 1.55; C2 -1.02 3.56 1.10; H3 -0.03 3.05 0.85; H4 -0.74 4.27 1.89; N5 -2.07 2.64 1.48; C6 -2.61 2.73 2.84; H7 -3.45 2.03 2.94; H8 -1.84 2.47 3.58; H9 -2.98 3.75 3.05; C10 0.98 -2.57 2.67; H11 1.74 -3.37 2.67; H12 0.66 -2.40 3.71; H13 0.11 -2.92 2.08; N14 1.54 -1.33 2.09; C15 2.71 -0.94 2.90; H16 2.41 -0.67 3.92; H17 3.23 -0.08 2.44; H18 3.43 -1.78 2.95; Cl19 -1.94 -0.86 2.59; Cl20 1.09 1.73 2.65; Ti(s) -0.12 0.17 -1.18; Al(s) 1.94 -1.32 0.14; Al(s) -2.30 -1.23 0.08; Al(s) 1.95 1.59 0.05; Al(s) -2.40 1.45 0.05; Ti(s) -0.19 3.01 -1.16; Al(s) -2.45 4.45 -0.04"}}, "run_times": ["a search for a fragment's poses with the learned potential PET-MAD (104 atoms): 811 s on 16 vCPUs (AMD EPYC).", "a search for a step's saddles with the learned potential PET-MAD (104 atoms): 695 s on 16 vCPUs (AMD EPYC).", "rev-vdW-DF2 search for a saddle and its ends in our DFT code, with the learned potential PET-MAD choosing the steps (104 atoms): 664 s on 16 vCPUs (AMD EPYC).", "rev-vdW-DF2 relaxation of a slab in our DFT code (84 atoms): 24 s on 16 vCPUs (AMD EPYC).", "rev-vdW-DF2 single point on a slab in our DFT code, with a search for lower electronic states, 3 runs (84 to 104 atoms): 22 to 428 s each on 16 vCPUs (AMD EPYC).", "r²SCAN+rVV10 single point on a slab in our DFT code, with a search for lower electronic states, 2 runs (84 to 104 atoms): 85 to 154 s each on 16 vCPUs (AMD EPYC).", "optB88-vdW single point on a slab in our DFT code, with a search for lower electronic states, 2 runs (84 to 104 atoms): 35 to 399 s each on 16 vCPUs (AMD EPYC, Intel Xeon).", "RPBE single point on a slab in our DFT code, with a search for lower electronic states, 2 runs (84 to 104 atoms): 26 to 37 s each on 16 vCPUs (AMD EPYC).", "searches for saddles and their ends with a learned potential, and not DFT (104 atoms): 27 s on one shared H100.", "rev-vdW-DF2 force constants of an adsorbate by finite differences in our DFT code, 4 runs (104 atoms): 386 to 1,675 s each on 16 vCPUs (AMD EPYC, Intel Xeon)."]}